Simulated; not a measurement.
{"material": "Pbcn Mo₂C(101) on Fd-3m TiW(110) [bcc (110)]", "family": "joints between two conductors", "design": {"substrate": "TiW", "film": "Mo2C", "fit": 1}, "method": "One abrupt interface between two stoichiometric slabs in vacuum, at 0 K, with the film strained to the substrate. Indices are on the axes of each space group's standard setting. Each crystal was relaxed beforehand in r²SCAN+rVV10 in VASP. The learned potential PET-MAD ranked its faces and endings, and with D3 chose the arrangement, and but for magnetic metals and some other magnets set the film's thinning and inner displacements and each slab's far face, which DFT holds as they are. r²SCAN+rVV10 in our DFT code (PAW, 480 eV, dipole correction) relaxed up to 6 Å on each side of the interface, and the same atoms of each slab alone, for up to three pairs of endings. The values are those of the pair with the highest work of separation less the cost of its two cuts, which is the potential's less what the bare slabs gain in DFT.", "check_against_measurements": {"summary": "The works were compared with published values for 30 pairs. The 6 pairs of solid elements, whose values rest on estimated surface energies, were 0.27 J/m² off (root mean square), but the 24 of a metal on a carbide, nitride or boride, mostly measured as liquid drops and then raised by 28% (the median by which the solid metals' calculated surface energies exceed their liquids' measured surface tensions), were 1.3 J/m² too high on average, and their differences hardly beat predicting none (1.15 against 1.26 J/m²). The work functions of 41 faces, nearly all of elements, were 0.31 eV off, and 0.11 eV too low on average. Works between other compounds, and the distance, are unchecked. About a fifth of the library was added after this comparison: most of its magnets, ordered alloys and semimetals, every crystal of over 24 atoms, and those with Pr, Nd or a noble gas.", "properties": {"work of separation": {"bar": "missed, with an error in a change of 1.18 J/m², against a bar of 0.45 and 1.44 for predicting no change", "least_change_taken_as_resolved": "1.45 J/m²"}, "contact potential": {"bar": "missed, with an error in a change of 0.41 eV, against a bar of 0.30 and 0.82 for predicting no change", "least_change_taken_as_resolved": "0.45 eV"}}}, "warnings": ["TiW is a small ordered cell, which stands for a crystal whose mixed atoms are usually disordered.", "Nothing tests how far the two crystals would react in time, or whether this interface could be grown. Other faces, endings or oxygen contents can give very different values."], "caution": "Some of these results are doubtful; see the notes after them.", "substrate": {"formula": "TiW", "space_group": "Fd-3m", "lattice_lengths_A": [6.341, 6.341, 6.341], "face": "(110)", "cells_in_the_ending": 1, "outer_planes_before_relaxing": "Ti₂W₂, Ti₂W₂ at 2.2 Å", "on_the_relaxed_bare_face": "each element's outermost atom lies at a depth of 0.0 Å for Ti and 0.2 Å for W", "bare_work_function_eV": 4.61}, "film": {"formula": "Mo2C", "space_group": "Pbcn", "lattice_lengths_A": [4.721, 6.046, 5.207], "face": "(101)", "cells_in_the_ending": 1, "outer_planes_before_relaxing": "Mo₂C₂, Mo₂ at 0.6 Å, Mo₂C₂ at 1.9 Å, Mo₂ at 2.3 Å", "on_the_relaxed_bare_face": "each element's outermost atom lies at a depth of 0.0 Å for C and 0.2 Å for Mo", "note": "The lattice lengths are the unstrained crystal's, and the bare levels the strained film's.", "bare_work_function_eV": 4.28}, "fit": "2 cells of Mo₂C(101) on 3 of TiW(110), with [010] along [001], in 85.3 Å² and 156 atoms; the film is strained by +4.9% and −4.3% in the plane and −0.3% along its normal", "values": {"work_of_separation_J_per_m2": 4.86, "shortest_distance_across_A": 2.1, "contact_potential_eV": -0.34}, "standard_errors": {}, "definitions": {"work_of_separation_J_per_m2": "The energy to part the interface into two relaxed slabs, with the film still strained.", "shortest_distance_across_A": "The shortest distance between an atom of the substrate and one of the film.", "contact_potential_eV": "The film's work function less the substrate's, on the bare faces that join."}, "search": ["the learned potential PET-MAD, with D3's dispersion, relaxed 30 placings of 3 pairs of endings, and has a work of separation of 5.17 J/m² for this one", "TiW ends, before relaxing and in one cell of its face, in Ti₂W₂, Ti₂W₂ at 2.2 Å", "Mo₂C ends, before relaxing and in one cell of its face, in Mo₂C₂, Mo₂ at 0.6 Å, Mo₂C₂ at 1.9 Å, Mo₂ at 2.3 Å", "TiW's indices are on its ordered cell's axes, and its (110) is the (110) face of its parent bcc"], "other_endings": ["in the same DFT with Mo₂C ending in MoC₂, Mo₂ at 0.5 Å, Mo₂C₂ at 1.9 Å, Mo₂ at 2.3 Å (the cut goes through a plane of Mo₂C₂, and leaves it partly filled, with MoC₂), which ranks 0.32 J/m² behind: contact potential −0.09 eV and work of separation 4.70 J/m², with a bare work function of 4.52 eV for Mo₂C and C–Ti nearest across (its joined cell's furthest atom, of Ti, moved 1.44 Å; less sure, for a rearranged joined cell)", "in the same DFT with Mo₂C ending in Mo, Mo₂C₂ at 1.3 Å, Mo₂ at 1.7 Å, Mo₂C₂ at 3.1 Å (the cut goes through a plane of Mo₂C₂, and leaves it partly filled, with Mo), which ranks 0.49 J/m² behind: contact potential −0.60 eV and work of separation 4.50 J/m², with a bare work function of 4.01 eV for Mo₂C and C–W nearest across (its joined cell's furthest atom, of C, moved 0.97 Å)"], "bonding": "shortest distance across 2.10 Å (C–Ti, the film's atom first); contacts within 1.17 times their covalent radii and 0.7 Å of both atoms' shortest: C–Ti 7.0 per nm² at 2.10–2.54 Å, C–W 4.7 per nm² at 2.28–2.37 Å, Mo–W 10.6 per nm² at 2.40–3.08 Å, Mo–Ti 8.2 per nm² at 2.40–2.97 Å", "structure": {"cell_A": [[0.0, 6.341, 0.0], [-13.452, 0.0, 0.0], [0.0, 0.0, 38.4]], "symbols": "Ti Ti W W Ti Ti W W Ti Ti W W Ti Ti W W Ti Ti W W Ti Ti W W Ti Ti W W Ti Ti W W Ti Ti W W Ti Ti W W Ti Ti W W Ti Ti W W Ti Ti W W Ti Ti W W Ti Ti W W Ti Ti W W Ti Ti W W Ti Ti W W Mo Mo C C Mo Mo Mo Mo C C Mo Mo Mo Mo C C Mo Mo Mo Mo C C Mo Mo Mo Mo C C Mo Mo Mo Mo C C Mo Mo Mo Mo C C Mo Mo Mo Mo C C Mo Mo Mo Mo C C Mo Mo Mo Mo C C Mo Mo Mo Mo C C Mo Mo Mo Mo C C Mo Mo Mo Mo C C Mo Mo Mo Mo C C Mo Mo", "substrate_atoms": 72, "positions_from_the_learned_potential_A": [[-8.97, 4.78, 7.17], [-6.72, 3.15, 7.17], [-6.72, 0.0, 7.35], [-8.97, 1.57, 7.36], [-6.73, 1.59, 9.45], [-8.97, 6.34, 9.45], [-8.97, 3.18, 9.41], [-6.73, 4.75, 9.41], [-8.97, 4.76, 11.67], [-6.73, 3.17, 11.67], [-6.73, 0.0, 11.67], [-8.97, 1.59, 11.67], [-6.72, 1.58, 13.91], [-8.96, 0.0, 13.91], [-8.96, 3.17, 13.9], [-6.72, 4.76, 13.91], [-8.93, 4.75, 16.16], [-6.72, 3.15, 16.13], [-6.72, 6.34, 16.15], [-8.94, 1.59, 16.16], [-6.68, 1.64, 18.44], [-8.96, 0.01, 18.51], [-9.0, 3.15, 18.42], [-6.71, 4.64, 18.35], [-4.48, 4.78, 7.17], [-2.24, 3.15, 7.17], [-2.24, 0.0, 7.35], [-4.48, 1.57, 7.36], [-2.24, 1.59, 9.45], [-4.48, 6.34, 9.45], [-4.49, 3.18, 9.41], [-2.24, 4.75, 9.41], [-4.48, 4.76, 11.67], [-2.24, 3.17, 11.67], [-2.24, 0.0, 11.67], [-4.48, 1.59, 11.67], [-2.22, 1.59, 13.92], [-4.47, 6.34, 13.9], [-4.47, 3.17, 13.89], [-2.23, 4.76, 13.93], [-4.46, 4.76, 16.11], [-2.2, 3.15, 16.18], [-2.21, 0.01, 16.17], [-4.46, 1.57, 16.11], [-2.25, 1.56, 18.44], [-4.48, 0.01, 18.31], [-4.44, 3.15, 18.25], [-2.23, 4.81, 18.4], [-13.45, 4.78, 7.17], [-11.21, 3.15, 7.17], [-11.21, 0.0, 7.35], [-0.0, 1.57, 7.36], [-11.21, 1.59, 9.45], [-0.0, 6.34, 9.45], [-0.0, 3.18, 9.41], [-11.21, 4.75, 9.41], [0.0, 4.76, 11.67], [-11.21, 3.17, 11.67], [-11.21, 0.0, 11.67], [0.0, 1.59, 11.67], [-11.22, 1.59, 13.9], [-0.01, 0.01, 13.95], [-0.01, 3.18, 13.95], [-11.21, 4.77, 13.88], [-0.04, 4.79, 16.27], [-11.21, 3.15, 16.03], [-11.21, 0.03, 16.05], [-0.03, 1.59, 16.25], [-11.26, 1.64, 18.22], [-13.29, 0.01, 18.87], [-0.01, 3.18, 18.65], [-11.24, 4.66, 18.03], [-5.73, 4.84, 31.1], [-5.62, 1.7, 31.05], [-6.99, 0.1, 31.23], [-3.67, 1.64, 30.92], [-8.42, 1.47, 30.54], [-8.29, 4.94, 30.46], [-3.72, 6.32, 29.55], [-3.77, 3.18, 29.49], [-5.17, 4.78, 29.21], [-1.77, 3.19, 29.26], [-6.49, 3.1, 28.98], [-6.55, 0.07, 28.95], [-1.92, 4.78, 27.77], [-1.94, 1.62, 27.77], [-3.32, 0.01, 27.5], [-6.66, 1.6, 27.46], [-4.63, 1.65, 27.18], [-4.69, 4.77, 27.2], [-6.79, 0.03, 26.04], [-6.83, 3.17, 26.05], [-8.18, 4.8, 25.75], [-4.82, 3.2, 25.75], [-2.81, 3.19, 25.44], [-2.85, 0.02, 25.46], [-4.94, 4.82, 24.38], [-4.96, 1.65, 24.32], [-6.34, 0.04, 24.04], [-2.96, 1.59, 23.99], [-7.68, 1.67, 23.77], [-7.73, 4.78, 23.75], [-3.08, 0.05, 22.44], [-3.15, 3.17, 22.55], [-4.48, 4.84, 22.42], [-7.87, 3.21, 22.25], [-5.85, 3.22, 22.2], [-5.95, 0.02, 22.05], [-7.79, 4.76, 20.76], [-7.76, 1.64, 20.82], [-2.84, 0.03, 20.03], [-5.99, 3.2, 19.97], [-4.4, 1.61, 20.48], [-4.33, 4.75, 20.39], [-12.46, 4.84, 31.1], [-12.35, 1.7, 31.05], [-0.27, 0.1, 31.23], [-10.39, 1.64, 30.92], [-1.69, 1.47, 30.54], [-1.56, 4.94, 30.46], [-10.45, 6.32, 29.55], [-10.49, 3.18, 29.49], [-11.89, 4.78, 29.21], [-8.5, 3.19, 29.26], [-13.22, 3.1, 28.98], [-13.28, 0.07, 28.95], [-8.65, 4.78, 27.77], [-8.67, 1.62, 27.77], [-10.04, 0.01, 27.5], [-13.38, 1.6, 27.46], [-11.36, 1.65, 27.18], [-11.42, 4.77, 27.2], [-0.06, 0.03, 26.04], [-0.11, 3.17, 26.05], [-1.45, 4.8, 25.75], [-11.55, 3.2, 25.75], [-9.53, 3.19, 25.44], [-9.58, 0.02, 25.46], [-11.7, 4.79, 24.29], [-11.71, 1.63, 24.29], [-13.07, 0.03, 23.96], [-9.7, 1.59, 24.01], [-0.95, 1.66, 23.67], [-1.0, 4.78, 23.71], [-9.77, 6.32, 22.61], [-9.85, 3.19, 22.57], [-11.25, 4.78, 22.3], [-1.15, 3.21, 22.2], [-12.6, 3.18, 21.78], [-12.65, 0.03, 21.89], [-1.38, 4.85, 20.89], [-1.34, 1.53, 20.88], [-9.15, 0.02, 20.6], [-12.74, 1.67, 20.21], [-10.62, 1.56, 20.56], [-10.66, 4.88, 20.35]], "relaxed_positions_A": [[-8.97, 4.78, 7.17], [-6.72, 3.15, 7.17], [-6.72, 0.0, 7.35], [-8.97, 1.57, 7.36], [-6.73, 1.59, 9.45], [-8.97, 6.34, 9.45], [-8.97, 3.18, 9.41], [-6.73, 4.75, 9.41], [-8.97, 4.76, 11.67], [-6.73, 3.17, 11.67], [-6.73, 0.0, 11.67], [-8.97, 1.59, 11.67], [-6.71, 1.56, 13.91], [-8.95, 0.0, 13.91], [-8.96, 3.16, 13.9], [-6.72, 4.76, 13.91], [-8.93, 4.74, 16.16], [-6.72, 3.15, 16.12], [-6.73, 6.33, 16.14], [-8.94, 1.58, 16.16], [-6.69, 1.59, 18.44], [-8.96, -0.0, 18.5], [-8.96, 3.13, 18.44], [-6.71, 4.65, 18.34], [-4.48, 4.78, 7.17], [-2.24, 3.15, 7.17], [-2.24, 0.0, 7.35], [-4.48, 1.57, 7.36], [-2.24, 1.59, 9.45], [-4.48, 6.34, 9.45], [-4.49, 3.18, 9.41], [-2.24, 4.75, 9.41], [-4.48, 4.76, 11.67], [-2.24, 3.17, 11.67], [-2.24, 0.0, 11.67], [-4.48, 1.59, 11.67], [-2.22, 1.58, 13.94], [-4.47, 6.34, 13.89], [-4.47, 3.16, 13.89], [-2.22, 4.75, 13.93], [-4.45, 4.74, 16.1], [-2.2, 3.16, 16.18], [-2.21, 0.01, 16.16], [-4.46, 1.56, 16.12], [-2.25, 1.58, 18.45], [-4.48, 0.0, 18.31], [-4.46, 3.16, 18.26], [-2.24, 4.77, 18.42], [-13.45, 4.78, 7.17], [-11.21, 3.15, 7.17], [-11.21, 0.0, 7.35], [-0.0, 1.57, 7.36], [-11.21, 1.59, 9.45], [-0.0, 6.34, 9.45], [-0.0, 3.18, 9.41], [-11.21, 4.75, 9.41], [0.0, 4.76, 11.67], [-11.21, 3.17, 11.67], [-11.21, 0.0, 11.67], [0.0, 1.59, 11.67], [-11.22, 1.57, 13.89], [-0.01, 0.01, 13.95], [-0.01, 3.17, 13.94], [-11.21, 4.77, 13.89], [-0.04, 4.77, 16.29], [-11.21, 3.13, 16.05], [-11.2, 0.02, 16.06], [-0.03, 1.59, 16.24], [-11.26, 1.62, 18.21], [-13.24, -0.04, 18.94], [-0.01, 3.16, 18.66], [-11.24, 4.62, 18.01], [-5.79, 4.84, 31.11], [-5.68, 1.71, 31.07], [-7.05, 0.1, 31.25], [-3.73, 1.64, 30.94], [-8.48, 1.48, 30.55], [-8.35, 4.94, 30.47], [-3.78, 6.32, 29.56], [-3.83, 3.19, 29.51], [-5.23, 4.79, 29.23], [-1.83, 3.19, 29.28], [-6.55, 3.1, 29.0], [-6.61, 0.08, 28.97], [-1.98, 4.78, 27.79], [-2.0, 1.63, 27.79], [-3.38, 0.01, 27.52], [-6.72, 1.61, 27.48], [-4.69, 1.66, 27.19], [-4.75, 4.78, 27.21], [-6.85, 0.03, 26.06], [-6.89, 3.18, 26.07], [-8.24, 4.81, 25.77], [-4.88, 3.21, 25.76], [-2.87, 3.2, 25.46], [-2.91, 0.03, 25.47], [-4.97, 4.85, 24.38], [-5.01, 1.65, 24.33], [-6.38, 0.04, 24.04], [-3.01, 1.6, 24.0], [-7.73, 1.68, 23.8], [-7.8, 4.8, 23.75], [-3.11, 0.04, 22.45], [-3.19, 3.16, 22.56], [-4.52, 4.86, 22.42], [-7.9, 3.21, 22.29], [-5.89, 3.23, 22.2], [-6.0, 0.07, 22.03], [-7.79, 4.77, 20.74], [-7.79, 1.66, 20.79], [-2.88, 0.05, 20.03], [-5.99, 3.19, 19.99], [-4.41, 1.62, 20.48], [-4.37, 4.77, 20.36], [-12.52, 4.84, 31.11], [-12.41, 1.71, 31.07], [-0.33, 0.1, 31.25], [-10.45, 1.64, 30.94], [-1.75, 1.48, 30.55], [-1.62, 4.94, 30.47], [-10.51, 6.32, 29.56], [-10.56, 3.19, 29.51], [-11.95, 4.79, 29.23], [-8.56, 3.19, 29.28], [-13.28, 3.1, 29.0], [-13.34, 0.08, 28.97], [-8.71, 4.78, 27.79], [-8.73, 1.63, 27.79], [-10.1, 0.01, 27.52], [-13.44, 1.61, 27.48], [-11.42, 1.66, 27.19], [-11.48, 4.78, 27.21], [-0.12, 0.03, 26.06], [-0.17, 3.18, 26.07], [-1.51, 4.81, 25.77], [-11.61, 3.21, 25.76], [-9.59, 3.2, 25.46], [-9.64, 0.03, 25.47], [-11.73, 4.81, 24.28], [-11.76, 1.65, 24.28], [-13.11, 0.03, 23.96], [-9.75, 1.61, 24.0], [-0.99, 1.68, 23.72], [-1.05, 4.81, 23.72], [-9.79, 6.31, 22.59], [-9.88, 3.18, 22.54], [-11.27, 4.8, 22.29], [-1.18, 3.21, 22.23], [-12.64, 3.18, 21.83], [-12.69, 0.02, 21.88], [-1.39, 4.87, 20.89], [-1.36, 1.54, 20.88], [-9.17, 0.02, 20.58], [-12.76, 1.7, 20.26], [-10.63, 1.59, 20.52], [-10.69, 4.91, 20.32]], "largest_force_eV_per_A": 0.027}, "notes_on_the_results": {"warnings": ["The joined cell has rearranged, moving an atom of C in Mo₂C by 1.7 Å, and another search could end elsewhere."]}, "run_times": ["structure search with the learned potential PET-MAD and D3 (156 atoms): 328 s on 16 vCPUs (AMD EPYC).", "r²SCAN+rVV10 relaxation of a slab in our DFT code, 7 runs (72 to 156 atoms): 228 to 1,623 s each on 16 vCPUs (Intel Xeon).", "r²SCAN+rVV10 single point of a slab in our DFT code, 3 runs (156 atoms): 431 to 501 s each on 60 vCPUs (Intel Xeon).", "r²SCAN+rVV10 single point of a slab in our DFT code, 4 runs (72 to 84 atoms): 145 to 280 s each on 16 vCPUs (Intel Xeon)."]}